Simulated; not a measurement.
{"property": "migration barrier of a dopant or an impurity", "host": "Al2O3", "host_structure": "corundum", "guest": "Ta", "defect": "interstitial Ta", "charge": 2, "unpaired_electrons": 1, "choice_of_charge": "A rough first look in r²SCAN tried the charges +5, +4, +3 and +2. This one was taken as the lowest of those over part of the gap. It needn't be the stable one at a given Fermi level.", "definition": "The highest point of the lowest path that was found on which the guest can travel without end in at least one direction, counted from the defect's lowest form (a form is a relaxed local minimum), at a fixed charge and spin. As for diffusion in equilibrium, the path needn't pass through that form, though a guest that starts there has to get out of it first. The guest may take a host atom's site while that atom stays beside it (within 3.3 Å for the lowest form, unless the path has a lower one, and about 4.7 Å on the way, or 0.3 Å more in the larger cell). It leaves out the energy to form the defect, and any trapping at others.", "method": "Plane-wave PAW DFT in our DFT code, on the host's r²SCAN lattice, with the supercell fixed and all atoms free. Forms were relaxed from many starts and joined by climbing-image elastic bands, in r²SCAN at 420 eV, in 80 sites with one mean-value k-point. The search then went on from its low forms and hops in 270 sites with the Γ point. In all it took 240 relaxations and 200 bands in r²SCAN. r²SCAN's barrier is from single points on the deciding structures, at 520 eV with one mean-value k-point. HSE06's adds to each of those the change from r²SCAN to HSE06 in the 80-site cell, where both relaxed the forms and the bands. HSE06 had no search of its own. The number of unpaired electrons was held, and a path on which it changes could be lower. A charged cell has a uniform background, and no correction, which would nearly cancel in a barrier. There is no zero-point, thermal, spin–orbit or added dispersion term.", "known_errors": "Against measured barriers of interstitials, r²SCAN missed 13 in covalent semiconductors, mostly silicon, by 0.11 eV on average (at worst 0.75 too low); 5 of H, Li and He in TiO₂, SnO₂ and In₂O₃ by 0.42 eV on average (at worst 1.15 too low); and 10 loosely measured ones, most in nitrides, by 0.43 eV on average (at worst 1.15 too low). HSE06 did about as well. None was of a halogen or in HfO₂, ZrO₂ or Al₂O₃, and a measured barrier can include trapping or be along a harder direction. The search can miss a lower form or path. A second one, with other random starts and twice the effort, moved 3 of 97 barriers by over 0.1 eV. VASP, on the same structures, came within 0.02 eV of 18 r²SCAN barriers of closed-shell defects in hosts with a gap, on average, and 0.11 at worst.", "migration_barrier_eV": {"r2SCAN": 2.78, "HSE06": 2.84}, "r2SCAN_barrier_is_for_travel": "along [0 0 1]", "directions": {"about": "These are r²SCAN's as relaxed, and those by extent count from form A. Directions and planes are in the conventional cell, and stand for their equivalents, which together may span more dimensions than one path does. All but the lowest had a lighter search, and so are upper bounds.", "r2SCAN_barriers_by_extent_of_travel_eV": {"along [0 0 1]": 2.77, "in all three dimensions": 2.94}}, "path": {"about": "Structures and energies here are r²SCAN's as relaxed, before the final single points, and energies count from form A. A letter stands for all of a form's copies by symmetry, and a hop may be taken either way. Up to five of the lowest forms are listed, with those on the path. Other atoms than those named may lie well off their sites.", "forms": {"A": {"r2SCAN_energy_eV": 0.0, "is": "Ta between the sites. Nearest to the guest are 6 O at 2.08 to 2.11 Å and 2 Al at 2.33 to 2.34 Å."}, "B": {"r2SCAN_energy_eV": 0.07, "is": "Ta 0.7 Å from a site of Al, with a displaced Al atom 2.5 Å from it. Nearest to the guest are 3 O at 1.94 to 1.97 Å and 3 O at 2.31 to 2.36 Å."}, "C": {"r2SCAN_energy_eV": 0.55, "is": "Ta on a site of Al, with a displaced Al atom 2.8 Å from it. Nearest to the guest are 6 O at 2.07 to 2.19 Å."}, "D": {"r2SCAN_energy_eV": 1.09, "is": "Ta 0.7 Å from a site of Al, with a displaced Al atom 2.5 Å from it. Nearest to the guest are 3 O at 1.92 to 2.00 Å and 3 O at 2.26 to 2.30 Å."}, "E": {"r2SCAN_energy_eV": 1.6, "is": "Ta between the sites. Nearest to the guest are 6 O at 2.05 to 2.14 Å and 2 Al at 2.33 to 2.34 Å."}, "F": {"r2SCAN_energy_eV": 2.14, "is": "Ta between the sites, with a displaced Al atom 3.3 Å from it. Nearest to the guest are 6 O at 2.03 to 2.27 Å and 1 Al at 2.47 Å."}}, "hops": [{"hop": 1, "between": ["A", "F"], "largest_moves": "Al by 2.7 Å", "r2SCAN_energies_along_it_eV": [0.0, 0.42, 1.35, 2.03, 2.54, 2.74, 2.14]}, {"hop": 2, "between": ["F", "C"], "largest_moves": "Ta by 1.7 Å", "r2SCAN_energies_along_it_eV": [2.14, 2.77, 1.78, 0.75, 0.56], "is_the_highest": true, "its_moments_or_occupations_change_on_the_way": true}, {"hop": 3, "between": ["D", "C"], "largest_moves": "Al by 2.8 Å and Ta by 0.6 Å", "r2SCAN_energies_along_it_eV": [1.09, 1.86, 2.48, 2.27, 1.89, 1.19, 1.13, 0.56]}, {"hop": 4, "between": ["B", "D"], "largest_moves": "Al by 1.4 Å", "r2SCAN_energies_along_it_eV": [0.07, 0.39, 1.2, 1.15, 1.09]}, {"hop": 5, "between": ["B", "B"], "largest_moves": "Al by 1.2 Å, Al by 1.2 Å and Ta by 1.2 Å", "r2SCAN_energies_along_it_eV": [0.07, 0.49, 0.92, 0.31, 0.07]}], "a_sequence_of_hops_that_repeats": [1, 2, 3, 4, 5, 4, 3, 2, 1], "at_the_highest_saddle": "Nearest to the guest are 3 O at 1.94 to 1.99 Å."}, "other_spins_with_energies_over_this_lowest_form": [{"unpaired_electrons": 3, "lowest_form_eV": {"r2SCAN": 0.13, "HSE06": 0.07}, "top_of_its_path_eV": {"r2SCAN": 2.98, "HSE06": 2.94}}], "r2SCAN_as_relaxed_by_sites_in_the_supercell_eV": {"80": 2.69, "270": 2.77, "80, for the larger cell's form and saddle": 2.69}, "structures": {"about": "The cells are the host's r²SCAN ones. The atoms are those within 4.5 Å of the guest, in Å from it, as r²SCAN relaxed them. The saddle needn't lie beside the lowest form.", "space_group": "R-3c (167)", "conventional_cell_ang": [[4.759, 0.0, 0.0], [-2.379, 4.121, 0.0], [0.0, 0.0, 12.995]], "supercell_ang": [[-7.138, -12.364, 0.0], [-7.138, 12.364, 0.0], [0.0, -8.242, -12.995]], "lowest_form": ["Ta 0.00 0.00 0.00", "O 0.85 1.59 -1.04", "O 0.99 -1.51 -1.04", "O -0.85 -1.58 1.07", "O -0.98 1.50 1.07", "O -1.83 -0.09 -1.05", "O 1.82 0.09 1.08", "Al -0.03 0.00 -2.33", "Al 0.02 0.00 2.34", "Al 2.48 -1.47 0.26", "Al -0.04 -2.89 -0.23", "Al -2.48 1.47 -0.24", "Al 0.04 2.89 0.25", "Al 2.53 1.42 -0.22", "Al -2.54 -1.41 0.24", "O -1.44 2.76 -1.10", "O 1.44 -2.76 1.12", "O 3.12 -0.12 -1.10", "O -1.67 -2.64 -1.10", "O 1.67 2.64 1.12", "O -3.13 0.12 1.12", "O 1.48 -0.03 -3.30", "O -0.73 1.31 -3.30", "O -0.78 -1.28 -3.31", "O -1.48 0.03 3.32", "O 0.72 -1.31 3.32", "O 0.77 1.28 3.32", "Al 2.43 -1.40 -2.42", "Al 0.00 2.81 -2.42", "Al -2.44 -1.41 -2.42", "Al -2.44 1.40 2.44", "Al 0.00 -2.81 2.44", "Al 2.44 1.41 2.44", "O 0.73 4.06 -1.08", "O -0.73 -4.05 1.10", "O 3.15 -2.66 -1.08", "O -3.15 2.66 1.10", "O 3.89 1.41 1.10", "O -3.90 -1.41 -1.08", "O 0.74 -4.27 -1.08", "O -0.74 4.27 1.10", "O 3.34 2.78 -1.08", "O 4.07 -1.50 1.10", "O -4.08 1.50 -1.08", "O -3.34 -2.78 1.10"], "highest_saddle": ["Ta 0.00 0.00 0.00", "O 1.94 -0.06 -0.09", "O -1.13 -1.58 -0.06", "O -1.06 1.68 -0.03", "O 0.85 1.44 1.97", "O 0.68 -1.27 -2.30", "O 0.77 -1.59 2.11", "Al -0.07 -0.03 2.80", "O 0.68 1.40 -2.37", "O -1.75 0.13 -2.35", "O -1.91 0.11 2.23", "Al 2.44 1.47 0.78", "Al -0.03 -2.86 0.82", "O 1.58 -2.58 -0.09", "Al -2.43 1.40 -1.20", "Al 2.31 -1.34 -1.48", "Al 2.43 -1.38 1.24", "O 1.37 2.75 -0.11", "Al -2.54 1.45 1.16", "Al -0.08 2.89 1.26", "O -3.15 0.08 -0.12", "Al -2.47 -1.45 1.32", "Al 0.05 2.81 -1.50", "Al -2.44 -1.41 -1.47", "Al -0.02 0.03 -3.44", "O 3.08 0.15 2.11", "O -1.51 -2.77 2.12", "O -1.71 2.69 2.18", "O -1.73 2.77 -2.24", "O 3.27 0.03 -2.28", "O -1.71 -2.85 -2.27", "O 3.86 -1.40 -0.10", "Al -0.05 -2.72 -3.11", "O -3.24 -2.59 -0.10", "Al 2.34 1.41 -3.12", "O -0.78 4.07 -0.11", "O -3.30 2.72 -0.13", "O 4.03 1.53 -0.09", "O -0.80 -4.25 -0.08", "Al 2.34 1.39 3.42", "Al -0.06 -2.75 3.44", "O 1.39 0.02 4.19", "O -0.79 -1.24 4.22"]}, "warnings_in_any_run_including_those_set_aside": {"cutoff_below_recommended": "The cutoff of 420 eV is below the recommended 500 eV.", "changed_orbitals": "An atom's p, d or f electrons moved to other orbitals or atoms between two SCF runs.", "lost_moment": "An atom or the cell lost its initial magnetic moment.", "changed_spin": "The magnetic moment of an atom or the cell changed by 0.9 Bohr magnetons between two SCF runs.", "neb_electronic_states": "The barrier may be based on energies from two different electronic states.", "neb_end_point": "The last end point has a residual force of 0.288 eV/Å, so the barrier from this end point is underestimated.", "barrier_in_doubt": "The path is highest at an end point, so it has no barrier, to the accuracy of force_tolerance."}, "run_times": ["a first look at one charge, with several r²SCAN relaxations side by side, in our DFT code (81 atoms): 395 s on 16 vCPUs (AMD EPYC).", "a stretch of the search, which is many r²SCAN relaxations and elastic bands, in our DFT code, 9 runs (81 to 271 atoms): 730 to 6,977 s each on 16 vCPUs (AMD EPYC).", "r²SCAN single point, in our DFT code, 6 runs (81 atoms): 11 to 19 s each on 16 vCPUs (AMD EPYC).", "r²SCAN single point, at the higher cutoff and on the finer mesh, in our DFT code, 9 runs (271 atoms): 73 to 123 s each on 16 vCPUs (AMD EPYC).", "relaxations in r²SCAN and then in HSE06, in our DFT code, 3 runs (81 atoms): 85 to 158 s each on 16 vCPUs (AMD EPYC).", "elastic bands in r²SCAN and then in HSE06, with their ends' relaxations, in our DFT code, 6 runs (81 atoms): 408 to 1,281 s each on 16 vCPUs (AMD EPYC).", "HSE06 single point, in our DFT code, 2 runs (81 atoms): 53 to 67 s each on 16 vCPUs (AMD EPYC)."]}